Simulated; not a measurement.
{"formula": "YRhBi2", "space_group": "I4/mmm", "property": "relaxed structure and formation energy", "method": {"name": "r²SCAN+rVV10", "program": "dft"}, "notes": ["A learned potential took the relaxation's first steps, and DFT finished it. No distortion of lower symmetry was looked for, except any that an order of spins or orbitals brings, so the crystal may be unstable against one.", "The values with spin–orbit coupling rest on a further run, with no atom moved and the spins started along c. All the others leave it out. In our tests on four compounds of Pb, formation energies lay 0.12 eV per atom below measured enthalpies on average without the coupling, and 0.03 below with it.", "The hull is built from a list of measured and predicted phases of these elements, in the same method. Most of those were relaxed by a learned potential and then loosely by DFT, which in a few left the potential's cell as it was.", "In our tests the cohesive energies of 22 transition metals missed by 0.4 eV per atom on average, and a compound carries its elements' errors in proportion.", "Without spin–orbit coupling, which lowers free atoms of Tl, Pb, Bi and Po, the cohesive energy is too high.", "The states at the Fermi level are averaged over about 0.1 eV.", "A label such as Bi1 counts that element's sites, in the structure's order.", "The formation energy is relative to hcp Y (ferromagnetic in r²SCAN+rVV10, unlike the real metal; the moments lower that metal by about 40 meV per Y atom), fcc Rh and rhombohedral Bi.", "Our list of phases has no other structure of this formula, so none was compared.", "The magnetic orders were compared without spin–orbit coupling, which is strong on Rh, and can change which is lowest."], "caution": "Some of these results are doubtful; see the notes after them.", "structure": {"cell": {"a": 4.54, "c": 19.021}, "sites": [["Y", "4e", 0, 0, 0.1374], ["Rh", "4d", 0, 0.5, 0.25], ["Bi", "4c", 0, 0.5, 0], ["Bi", "4e", 0, 0, 0.3319]], "relaxed_in": "r²SCAN+rVV10", "before_relaxation": {"source": "a calculated one from the Alexandria database", "space_group": "I4/mmm", "cell": {"a": 4.608, "c": 19.085}, "sites": [["Y", "4e", 0, 0, 0.1405], ["Rh", "4d", 0, 0.5, 0.25], ["Bi", "4c", 0, 0.5, 0], ["Bi", "4e", 0, 0, 0.3334]]}}, "values": {"formation_energy_eV_per_atom": -0.614, "energy_above_hull_meV_per_atom": 78, "cohesive_energy_eV_per_atom": 4.43, "band_gap_eV": 0.0, "states_at_fermi_level_per_eV_per_atom": 0.53, "unenhanced_sommerfeld_coefficient_mJ_per_K2_per_mol_of_atoms": 1.26, "density_g_per_cm3": 10.33, "volume_Å3_per_atom": 24.5, "magnetic_order": "ferromagnetic", "kind_of_order_is_decided_in_this_method": true, "net_moment_μB_per_formula_unit": 0.49, "formation_energy_with_spin_orbit_eV_per_atom": -0.58, "band_gap_with_spin_orbit_eV": 0.0, "states_at_fermi_level_with_spin_orbit_per_eV_per_atom": 0.57, "dimensions_of_bonding": 3, "is_polar": false, "nearest_neighbours_Å": {"Rh–Bi": 2.75, "Y–Rh": 3.12, "Bi–Bi": 3.21}, "neighbours": {"Y": "4 Rh at 3.12 Å and 8 Bi (4 at 3.26 and 4 at 3.46 Å) [1 more Bi at 3.70 Å]", "Rh": "4 Bi at 2.75 Å, 4 Y at 3.12 Å and 4 Rh at 3.21 Å", "Bi1": "4 Bi at 3.21 Å and 4 Y at 3.46 Å", "Bi2": "4 Rh at 2.75 Å and 4 Y at 3.26 Å [1 more Y at 3.70 Å]"}, "lowest_mixture_of_other_formulas": [{"formula": "RhBi2", "space_group": "P2_1/c", "share_of_atoms": 0.375, "formation_energy_eV_per_atom": -0.232, "structure_is_from": "the Materials Project"}, {"formula": "YRhBi", "space_group": "F-43m", "share_of_atoms": 0.375, "formation_energy_eV_per_atom": -0.853, "structure_is_from": "our own calculations"}, {"formula": "YBi", "space_group": "Fm-3m", "share_of_atoms": 0.25, "formation_energy_eV_per_atom": -1.141, "structure_is_from": "the Materials Project"}], "energy_above_that_mixture_meV_per_atom": 78}, "notes_on_the_results": {"notes": ["DFT often gives a metal weak moments that the real one lacks, so this one's may not be real."], "on_the_method": {"known_error": "On compounds with a large volume per atom in our tests, it missed measured formation enthalpies by 0.06 eV per atom and volumes by 1.7% on average. Its competing phases and elements may have used any of our builds. Put on one zero, their energies agreed within 0.13 meV per atom in nine of ten, but about one magnetic run in fifty ended in another state."}}, "run_times": {"relaxation_and_ground_state": ["The learned potential PET-MAD, first guess at the structure, which DFT may not use (8 atoms): 17 s on 4 vCPUs (AMD EPYC).", "r²SCAN+rVV10 single point, 5 runs (8 atoms): from 8 s (243 k-points, light settings) to 25 s (196 k-points, spin-polarised, light settings) on 4 vCPUs, summing to 85 s.", "r²SCAN+rVV10 single point, 6 runs (spin-polarised): from 9 s (8 atoms, 512 k-points) to 33 s (16 atoms, 256 k-points) on 16 vCPUs, summing to 1.9 min.", "r²SCAN+rVV10 relaxation, 2 runs (8 atoms, spin-polarised, 5 steps): 11 s (512 k-points) and 14 s (243 k-points) on 16 vCPUs (AMD EPYC).", "r²SCAN+rVV10 single point (8 atoms, 243 k-points, spin-polarised, light settings): 57 s on 4 vCPUs (AMD EPYC).", "r²SCAN+rVV10 single point, 2 runs (16 atoms, 100 k-points, spin-polarised, light settings): 24 to 28 s each on 16 vCPUs (AMD EPYC).", "r²SCAN+rVV10 single point with band energies (8 atoms, 512 k-points, bands at 127 k-points, spin-polarised): 13 s on 16 vCPUs (AMD EPYC).", "r²SCAN+rVV10 single point with density of states (8 atoms, 147 k-points, 1,176-point k-mesh for the density of states, spin-polarised): 19 s on 16 vCPUs (Intel Xeon).", "r²SCAN+rVV10+SOC single point with density of states (8 atoms, 147 k-points, 1,176-point k-mesh for the density of states): 28 s on 16 vCPUs (AMD EPYC).", "Together these used 77 vCPU-minutes."]}}